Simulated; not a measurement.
{"formula": "Ni3Pt2", "space_group": "Pm", "property": "magnetic ground state among collinear orders", "method": {"name": "r²SCAN", "program": "dft", "known_error": "On metals of V to Ni other than oxides and halides in our tests, it told rightly whether a magnet has a net moment or is an antiferromagnet in 82 of 96, made strong magnets' net moments 14% too large on average, and gave moments to 13 of 22 that have no magnetic order. Its competing phases and elements may have used any of our builds. Put on one zero, their energies agreed within 0.13 meV per atom in nine of ten, but about one magnetic run in fifty ended in another state."}, "notes": ["The moments are spins alone, and a site's is that within a sphere whose radius is about 0.4 of its atom's shortest bond.", "A label such as Ni1 counts that element's sites, in the structure's order.", "The values with spin–orbit coupling rest on a further run, with no atom moved and the spins started along c. All the others leave it out.", "Moments that are too large can reverse the polarisation's sign, as they do in iron.", "In our tests r²SCAN made most magnetic metals' net moments too large, a few by over half. A weak moment can be several times too large, and even a large one may not be real."], "caution": "Some of these results are doubtful; see the notes after them.", "structure": {"cell": {"a": 6.352, "b": 2.677, "c": 7.752, "beta": 104.13}, "sites": [["Ni", "1a", 0, 0, 0], ["Ni", "1a", 0.1817, 0, 0.6006], ["Ni", "1a", 0.3744, 0, 0.1835], ["Ni", "1a", 0.5627, 0, 0.7862], ["Ni", "1b", 0.0916, 0.5, 0.2758], ["Ni", "1b", 0.2815, 0.5, 0.8949], ["Pt", "1a", 0.7987, 0, 0.3882], ["Pt", "1b", 0.4622, 0.5, 0.4903], ["Pt", "1b", 0.6766, 0.5, 0.0732], ["Pt", "1b", 0.8905, 0.5, 0.7105]], "relaxed_in": "r²SCAN", "starting_structure": "a calculated one from the Alexandria database"}, "values": {"magnetic_order": "ferromagnetic", "kind_of_order_is_decided_in_this_method": true, "net_moment_μB_per_formula_unit": 3.22, "magnetisation_T": 0.59, "site_moments_μB": {"Ni1": 0.94, "Ni2": 1.02, "Ni3": 0.94, "Ni4": 0.95, "Ni5": 0.9, "Ni6": 1.0, "Pt1": 0.21, "Pt2": 0.34, "Pt3": 0.3, "Pt4": 0.31}, "spin_polarisation_at_fermi_level_percent": -55, "with_spin_orbit": {"sizes_of_spin_moments_μB": {"Ni": {"from": 0.89, "to": 1.0}, "Pt": {"from": 0.17, "to": 0.32}}, "net_spin_moment_μB_per_formula_unit": 3.12}, "without_it_on_the_same_k_points": {"sizes_of_spin_moments_μB": {"Ni": {"from": 0.9, "to": 1.02}, "Pt": {"from": 0.18, "to": 0.33}}, "net_spin_moment_μB_per_formula_unit": 3.18}, "list_of_orders": [{"order": "parallel spins", "energy_meV_per_magnetic_atom": 0}, {"order": "spins opposed in none of the Ni1–Ni3 pairs at 2.46 Å, none of the Ni2–Ni4 pairs at 2.49 Å, none of the Ni2–Ni5 pairs at 2.79 Å and all of the Ni1–Ni4 pairs at 2.86 Å", "energy_meV_per_magnetic_atom": 16.7}, {"order": "spins opposed in none of the Ni1–Ni3 pairs at 2.46 Å, none of the Ni2–Ni4 pairs at 2.49 Å, all of the Ni2–Ni5 pairs at 2.79 Å and none of the Ni1–Ni4 pairs at 2.86 Å", "energy_meV_per_magnetic_atom": 18.4}, {"order": "spins opposed in all of the Ni1–Ni3 pairs at 2.46 Å, none of the Ni2–Ni4 pairs at 2.49 Å, none of the Ni2–Ni5 pairs at 2.79 Å and none of the Ni1–Ni4 pairs at 2.86 Å", "energy_meV_per_magnetic_atom": 50}]}, "ground_state": {"method": "r²SCAN", "program": "dft", "energy_above_hull_meV_per_atom": 35}, "notes_on_the_results": {"notes": ["By their coarse meshes of k-points, the list's energies can be several meV off.", "The polarisation is averaged over about 0.1 eV, and is negative since it favours the minority spin.", "This is the lowest state found from 46 collinear starts. The list's distances and energies, per Ni, are from rougher runs with fewer k-points, on the structure relaxed from parallel spins. With the two compared states relaxed and with the full k-points, the best other state lies 17.2 meV per Ni higher. The list leaves out further states, from +31 up."]}}